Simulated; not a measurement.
{"formula": "Nb2CP", "space_group": "P6_3/mmc", "property": "shifts of the vibrations at Γ with pressure", "method": {"name": "harmonic modes at Γ, from force constants by perturbation theory in r²SCAN, in cells with 2% less and more volume, with the shape and atoms relaxed", "program": "The DFT code, with our own scripts for the modes and their slopes", "known_error": "In our only test on a metal, Sb, the slope was nearly twice the measured one, while in 14 insulators without moments, half of 62 measured slopes, all under 10 cm⁻¹ per GPa, were met within 0.4."}, "notes": ["A Grüneisen parameter is −d ln ν/d ln V, and a slope is that times the frequency over the bulk modulus, both at zero pressure and 0 K.", "In our tests, two codes' Grüneisen parameters differed by up to 0.15 for lines above 170 cm⁻¹, and mostly by up to 0.4 for those from 90 to 150, and none under 90 was compared. For a line near 90 cm⁻¹ that pressure softens fast, they were −5.9 and −4.4.", "In our tests on 20 non-magnetic metals in r²SCAN, 1.5 times the k-points along each axis changed the highest line's Grüneisen parameter by 3% or less in 18, and by 10 and 14% in the other two.", "The k-points can move a metal's low modes far: in our tests a denser mesh raised one by half in one metal, and made a large imaginary one real in another."], "caution": "Some of these results are doubtful; see the notes after them.", "structure": {"cell": {"a": 3.305, "c": 11.549}, "sites": [["Nb", "4f", "1/3", "2/3", 0.5996], ["C", "2a", 0, 0, 0], ["P", "2c", "1/3", "2/3", 0.25]], "relaxed_in": "r²SCAN", "starting_structure": "a calculated one from the Materials Project"}, "values": {"highest_mode_slope_cm-1_per_GPa": 3.8, "highest_mode_gruneisen_parameter": 1.46, "least_gruneisen_parameter_of_modes_from_50_cm-1": 1.15, "modes": [{"frequency_cm-1": 122, "symmetry": "E2u", "allowed_in": "neither Raman nor infrared", "gruneisen_parameter": 1.9, "slope_cm-1_per_GPa": 1.0, "kinetic_energy_and_motion": "Nb 94%"}, {"frequency_cm-1": 162, "symmetry": "E2g", "allowed_in": "Raman", "gruneisen_parameter": 1.4, "slope_cm-1_per_GPa": 1.0, "kinetic_energy_and_motion": "Nb 79%, P 21%"}, {"frequency_cm-1": 168, "symmetry": "B2u", "allowed_in": "neither Raman nor infrared", "gruneisen_parameter": 1.6, "slope_cm-1_per_GPa": 1.2, "kinetic_energy_and_motion": "Nb 97%"}, {"frequency_cm-1": 199, "symmetry": "E1g", "allowed_in": "Raman", "gruneisen_parameter": 1.81, "slope_cm-1_per_GPa": 1.6, "kinetic_energy_and_motion": "Nb 100%"}, {"frequency_cm-1": 226, "symmetry": "B1g", "allowed_in": "neither Raman nor infrared", "gruneisen_parameter": 1.18, "slope_cm-1_per_GPa": 1.1, "kinetic_energy_and_motion": "Nb 85%"}, {"frequency_cm-1": 281, "symmetry": "A1g", "allowed_in": "Raman", "gruneisen_parameter": 1.4, "slope_cm-1_per_GPa": 1.7, "kinetic_energy_and_motion": "Nb 100%"}, {"frequency_cm-1": 307, "symmetry": "E1u", "allowed_in": "infrared", "gruneisen_parameter": 1.58, "slope_cm-1_per_GPa": 2.1, "kinetic_energy_and_motion": "P 86%"}, {"frequency_cm-1": 312, "symmetry": "E2g", "allowed_in": "Raman", "gruneisen_parameter": 1.6, "slope_cm-1_per_GPa": 2.2, "kinetic_energy_and_motion": "P 79%, Nb 21%"}, {"frequency_cm-1": 326, "symmetry": "A2u", "allowed_in": "infrared", "gruneisen_parameter": 2.62, "slope_cm-1_per_GPa": 3.7, "kinetic_energy_and_motion": "P 72%, Nb 18%"}, {"frequency_cm-1": 395, "symmetry": "B1g", "allowed_in": "neither Raman nor infrared", "gruneisen_parameter": 2.21, "slope_cm-1_per_GPa": 3.8, "kinetic_energy_and_motion": "P 85%"}, {"frequency_cm-1": 534, "symmetry": "B2u", "allowed_in": "neither Raman nor infrared", "gruneisen_parameter": 1.15, "slope_cm-1_per_GPa": 2.7, "kinetic_energy_and_motion": "C 97%; stretches Nb–C"}, {"frequency_cm-1": 546, "symmetry": "A2u", "allowed_in": "infrared", "gruneisen_parameter": 1.23, "slope_cm-1_per_GPa": 2.9, "kinetic_energy_and_motion": "C 85%; stretches Nb–C"}, {"frequency_cm-1": 593, "symmetry": "E1u", "allowed_in": "infrared", "gruneisen_parameter": 1.46, "slope_cm-1_per_GPa": 3.7, "kinetic_energy_and_motion": "C 95%; stretches Nb–C"}, {"frequency_cm-1": 601, "symmetry": "E2u", "allowed_in": "neither Raman nor infrared", "gruneisen_parameter": 1.46, "slope_cm-1_per_GPa": 3.8, "kinetic_energy_and_motion": "C 94%; stretches Nb–C"}], "bulk_modulus_GPa": 231, "percent_change_of_axes_for_1_percent_of_volume": {"a": 0.38, "c": 0.25}}, "ground_state": {"method": "r²SCAN", "program": "dft", "energy_above_hull_meV_per_atom": 11, "magnetic_order": "none"}, "notes_on_the_results": {"notes": ["If it's really a metal, free electrons largely hide the infrared lines.", "A separate calculation of its harmonic spectrum, by frozen waves, found no imaginary mode at its own wavevectors."]}, "run_times": {"this_property": ["r²SCAN relaxation in a fixed cell, 5 runs (8 atoms, 1,125 k-points): from 6 s (1 step) to 8 s (3 steps) on 16 vCPUs (AMD EPYC), summing to 37 s.", "r²SCAN DFPT Γ-point phonons with their ground state, 3 runs (8 atoms, 1,125 k-points): 2.4 to 3.6 min each on 16 vCPUs (AMD EPYC), summing to 9.3 min.", "Together these used 2.7 vCPU-hours."]}}